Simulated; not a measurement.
{"formula": "FeNiAs6", "space_group": "C2/m", "property": "electric field gradients and quadrupole couplings", "method": {"name": "r²SCAN", "program": "our DFT code", "known_error": "In our tests on 74 crystals, 83 quadrupole couplings of various elements lay typically 10% from the measured ones, and within 25% four times in five, though small ones can be far off."}, "notes": ["The gradients are for atoms at rest. Vzz is the tensor's principal value of largest size. A coupling is the size of eQVzz/h, for the isotope's tabulated quadrupole moment Q (Stone, IAEA, INDC(NDS)-0833, 2021). A site's number counts its element's sites in the structure's order.", "The gradient at Ni is less sure than the known error says. In our repeats of gradients over 0.3 × 10²¹ V/m² that passed our other checks, our DFT code's and VASP's sizes differed by over a quarter at 17 of 48 sites of Ni and 12 of 44 of Ir, against 4% of all others."], "caution": "Some of these results are doubtful; see the notes after them.", "values": {"sites": {"Fe": {"Vzz_1e21_V_per_m2": -1.63, "asymmetry": 0.28}, "Ni": {"Vzz_1e21_V_per_m2": -2.35, "asymmetry": 0.39, "isotope": "61Ni", "quadrupole_coupling_size_MHz": 9.2, "highest_NQR_line_MHz": 4.71}, "As1": {"Vzz_1e21_V_per_m2": -4.96, "asymmetry": 0.43, "Vzz_axis": "along b", "isotope": "75As", "quadrupole_coupling_size_MHz": 37.3, "highest_NQR_line_MHz": 19.2}, "As2": {"Vzz_1e21_V_per_m2": -21.1, "asymmetry": 0.58, "Vzz_axis": "along b", "isotope": "75As", "quadrupole_coupling_size_MHz": 158, "highest_NQR_line_MHz": 83.5}, "As3": {"Vzz_1e21_V_per_m2": -14.7, "asymmetry": 0.44, "Vzz_axis": "towards a neighbouring Fe", "isotope": "75As", "quadrupole_coupling_size_MHz": 111, "highest_NQR_line_MHz": 57.1}, "As4": {"Vzz_1e21_V_per_m2": -14.4, "asymmetry": 0.47, "Vzz_axis": "towards a neighbouring Fe", "isotope": "75As", "quadrupole_coupling_size_MHz": 108, "highest_NQR_line_MHz": 56.1}}}, "structure": {"cell": {"a": 11.636, "b": 8.245, "c": 8.238, "beta": 134.9}, "sites": [["Fe", "4e", 0.25, 0.25, 0], ["Ni", "4f", 0.25, 0.25, 0.5], ["As", "4i", 0.152, 0, 0.5029], ["As", "4i", 0.1642, 0, 0.8158], ["As", "8j", 0.0043, 0.3495, 0.6617], ["As", "8j", 0.1502, 0.1573, 0.1463]], "relaxed_in": "r²SCAN", "starting_structure": "a calculated one from the Alexandria database"}, "ground_state": {"method": "r²SCAN", "program": "our DFT code", "energy_above_hull_meV_per_atom": 0, "magnetic_order": "none"}, "notes_on_the_results": {"notes": ["By Löwdin's projections, As2's p orbital along the axis of Vzz holds 1.30 electrons, and the two across it 1.03 each on average; As3's p orbital along the axis of Vzz holds 1.26 electrons, and the two across it 1.06 each on average; As4's p orbital along the axis of Vzz holds 1.25 electrons, and the two across it 1.06 each on average. These counts move charge from anions to cations, so they compare only between sites with like neighbours, and to about 0.03 electron. In our tests such counts followed large changes of a gradient, but not always those of about 10%.", "At Fe and Ni, a coarser mesh of k-points may change the gradient by up to a quarter, or by 0.04 × 10²¹ V/m² where it is small.", "The remaining notes are on the crystal's structure and ground state.", "The ground state's bands, in r²SCAN, touch or overlap only slightly, and that functional can close a real gap."]}, "run_times": {"this_property": ["Our DFT code, r²SCAN single point with electric field gradients, 2 runs (16 atoms): 19 s (288 k-points) and 43 s (9×9×9 k-mesh) on 16 vCPUs (AMD EPYC).", "Our DFT code, r²SCAN single point (16 atoms, 288 k-points): 40 s on 16 vCPUs (AMD EPYC).", "Together these used 27 vCPU-minutes."]}}